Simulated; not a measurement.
{"formula": "RbYbO2", "space_group": "R-3m", "property": "refractive index and optical absorption", "method": {"name": "r²SCAN by independent particles, moved to HSE06's gap, without excitons, local fields, phonons or spin–orbit coupling", "program": "dft", "known_error": "We have no test on compounds of ytterbium, and in our tests on 54 other crystals with direct gaps over 1.2 eV, it missed the refractive index measured below the gap by 3% on average."}, "notes": ["Spin–orbit coupling, which is left out, splits a partly filled f shell, and may change the gap and this spectrum markedly.", "The onsets share the error of HSE06's gap. We have no test on such magnets, and in our tests on 44 magnetic insulators of 3d metals HSE06 missed the measured gap by 0.7 eV on average.", "Coordinates of k are in the reciprocal axes of the conventional cell.", "The remaining notes are on the crystal's structure and ground state.", "r²SCAN binds trivalent Yb too weakly, by about 0.6 eV for each Yb atom beyond its usual error, and divalent YbCl₂ by 0.4, in our tests against measurement. It also puts Yb's filled 4f levels too high, which narrows the gap of a compound of divalent Yb or closes it.", "Beside the open 4f shell of trivalent Ce, Eu or Yb, the gap in r²SCAN usually opens at the 4f levels, and was 4 to 8 times too narrow in our tests on five oxides.", "With spin–orbit coupling a gap in r²SCAN is usually too narrow, so it needn't be nearer the real one than the gap without.", "r²SCAN can choose the wrong magnetic order, or give one to a crystal that really has none."], "caution": "Some of these results are doubtful; see the notes after them.", "structure": {"cell": {"a": 3.426, "c": 19.375}, "sites": [["Rb", "3a", 0, 0, 0], ["Yb", "3b", 0, 0, 0.5], ["O", "6c", 0, 0, 0.2244]], "relaxed_in": "r²SCAN", "starting_structure": "a measured one from the Crystallography Open Database"}, "values": {"refractive_index_at_long_wavelengths": 1.75, "electronic_permittivity": 3.06, "refractive_index_at_589_nm": 1.77, "refractive_index_at_589_nm_by_polarisation": {"across c": 1.79, "along c": 1.72}, "birefringence_at_long_wavelengths": 0.066, "birefringence_at_589_nm": 0.071, "abbe_number": 62, "onset_of_direct_absorption_at_1_per_μm_eV": 5.05, "onset_above_band_gap_eV": 0.46, "onset_of_direct_absorption_at_10_per_μm_eV": 5.12, "direct_absorption_at_589_nm_per_μm": 0, "efficiency_of_an_ideal_solar_cell_0.5_μm_thick_by_direct_absorption_percent": 0.0}, "ground_state": {"method": "r²SCAN", "program": "dft", "energy_above_hull_meV_per_atom": 0, "magnetic_order": "ferromagnetic", "kind_of_order_is_decided_in_this_method": false}, "notes_on_the_results": {"notes": ["The shift to HSE06's gap, of 4.01 eV, is probably set by d or f levels. It would then be false for the other transitions, and this spectrum far from the real one.", "Every transition is moved up by 4.01 eV, which makes the least direct gap 4.90 eV, as in HSE06. The band gap in HSE06 is 4.59 eV, and without phonons nothing is absorbed between the two.", "The transition across r²SCAN's least direct gap, at the zone-boundary point k = (0, 0, 1.5), is forbidden or nearly so: its Kane energy 2|p|²/m is under 0.01 eV. No transition at that point up to 3.0 eV higher has a mean Kane energy of 1 eV.", "The polarisations' onsets lie close together: their spread, from where one reaches 1 per μm to where all do, is 0.01 eV.", "Up to 12 eV, the mean ε₂, smoothed, has 7 peaks, of which the lowest in energy and the most prominent are 0.93 at 5.2 eV, 1.2 at 8.2 eV, 2.5 at 10.4 eV and 2.5 at 11.1 eV.", "The shift exceeds the gap that it corrects, so the strength of the absorption near the edge is uncertain. Where that absorption is strong, the index is uncertain too, even at long wavelengths. In a magnet one shift for all transitions is crude, and those within an ion's own shell, which colour many such crystals, are missing. r²SCAN misplaces the f levels of Yb, so the transitions from or to them are unreliable.", "The remaining notes are on the crystal's structure and ground state.", "The magnetic order is undecided, since the lowest states are too close to rank with confidence."]}, "run_times": {"this_property": ["HSE06 single point with band energies (4 atoms, 108 k-points, bands at 3 k-points, spin-polarised): 31 s on 16 vCPUs (AMD EPYC).", "r²SCAN single point with independent-particle optics, 2 runs (4 atoms, 578 k-points, spin-polarised): 36 s (1 k-point for the optics, 12 empty bands) and 6.8 min (20 empty bands) on 4 vCPUs (AMD EPYC).", "Together these used 38 vCPU-minutes."]}}